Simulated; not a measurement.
{"formula": "LaYCo2Ga2", "space_group": "P-3m1", "property": "magnetic ground state among collinear orders", "method": {"name": "r²SCAN", "program": "dft", "known_error": "On metals of V to Ni other than oxides and halides in our tests, it told rightly whether a magnet has a net moment or is an antiferromagnet in 82 of 96, made strong magnets' net moments 14% too large on average, and gave moments to 13 of 22 that have no magnetic order. Its competing phases and elements may have used any of our builds. Put on one zero, their energies agreed within 0.13 meV per atom in nine of ten, but about one magnetic run in fifty ended in another state."}, "notes": ["The moments are spins alone, and a site's is that within a sphere whose radius is about 0.4 of its atom's shortest bond.", "r²SCAN puts the magnetic metals Cr, Fe and Co too low in energy beside many of their compounds, so one that has been made can seem unstable, most of all where that element is among its competing phases.", "Plain r²SCAN's moments in the antiferromagnetic metals that we tested were about right where the measured ones are large, but 1 to 2 μB too high where those are about 2 μB or less. Plain r²SCAN also gives moments, small or large, to many metals that have no magnetic order."], "caution": "Some of these results are doubtful; see the notes after them.", "values": {"magnetic_order": "antiferromagnetic", "kind_of_order_is_decided_in_this_method": true, "net_moment_μB_per_formula_unit": 0.0, "site_moments_μB": {"Co": [1.52, -1.52]}, "list_of_orders": [{"order": "spins opposed in all of the Co–Co pairs at 4.27 Å and all at 4.84 Å", "energy_meV_per_magnetic_atom": -77}, {"order": "the ground state's order (spins opposed in 2/3 of the Co–Co pairs at 4.27 Å and 1/3 at 4.84 Å)", "energy_meV_per_magnetic_atom": -74}, {"order": "spins opposed in 2/3 of the Co–Co pairs at 4.27 Å and 2/3 at 4.84 Å", "energy_meV_per_magnetic_atom": -68}, {"order": "spins opposed in all of the Co–Co pairs at 4.27 Å and none at 4.84 Å", "energy_meV_per_magnetic_atom": -57}, {"order": "parallel spins", "energy_meV_per_magnetic_atom": 0}]}, "structure": {"cell": {"a": 4.297, "c": 7.625}, "sites": [["La", "1a", 0, 0, 0], ["Y", "1b", 0, 0, 0.5], ["Co", "2d", "1/3", "2/3", 0.2725], ["Ga", "2d", "1/3", "2/3", 0.7257]], "relaxed_in": "r²SCAN", "starting_structure": "a calculated one from the Alexandria database"}, "ground_state": {"method": "r²SCAN", "program": "dft", "energy_above_hull_meV_per_atom": 165}, "notes_on_the_results": {"notes": ["By their coarse meshes of k-points, the list's energies can be several meV off.", "Spins are opposed in 2/3 of the Co–Co pairs at 4.27 Å and in 2/3 at 4.30 Å. Only some starts reach its moments, and DFT often gives such a metal moments that the real one lacks, so this one's may not be real.", "This is the lowest state found from 19 collinear starts. The list's distances and energies, per Co, are from rougher runs with fewer k-points, on one structure close to the final one. With the two compared states relaxed and with the full k-points, this state lies 76 meV per Co below the state without moments. The order that is lowest in the list has no final run to set against this one, so the pattern of the opposed spins is in doubt. The list leaves out further states, from −48 up.", "In its magnetic order, a distortion strains the crystal by up to 2.0% and shifts atoms by up to 0.04 Å, which is averaged out in the structure that is given."]}}